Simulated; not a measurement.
{"formula": "Al4GeO8", "space_group": "C2/m", "property": "orbital make-up of the electronic states", "method": {"name": "r²SCAN, with Löwdin's projections of the states", "program": "our DFT code", "known_error": "In our tests on 61 crystals, our DFT code and VASP agreed within 0.05 eV on a centre and 1 point on a share nine times in ten, but another choice of orbitals often changes a share by 10 to 60% of itself, and typically moves a centre by 0.1 eV, or by 0.3 for an early metal's d and 0.7 for a metal's p."}, "notes": ["Our DFT code projects the states on free atoms' orbitals, made orthogonal by Löwdin's method, and our own script averages over energy, so counts and shares are approximate.", "A shell's centre is the mean energy of the middle 80% of its filled states, over all its element's atoms, and its marks are the means around their 10% and 90% points. Its count includes its share of the bonds, so a formally empty shell has one too.", "What a shell has below the lowest energy that is counted, as in the 2s bands of N, O and F, is left out, so its count can be short.", "Energies are from the valence-band top, and states are counted down to −12 eV, or −17 for Ge 4s. A shell may have gaps between its marks, so its centre is a mean and needn't be a level. Weight in a distant band can pull a mark far out, and the centre too.", "The shares of the highest filled and the lowest empty state are means over any states that are degenerate with them. Those within 0.3 eV can differ, since a flatter band nearby can outweigh that state.", "The remaining notes are on the crystal's structure and ground state.", "The gap in r²SCAN is typically 20 to 30% too narrow, by our tests."], "caution": "Some of these results are doubtful; see the notes after them.", "values": {"filled_shells": {"Al 3p": {"electrons_per_atom": 0.7, "centre_eV": -4.03, "lower_mark_eV": -5.9, "upper_mark_eV": -2.0}, "Ge 4s": {"electrons_per_atom": 0.6, "centre_eV": -7.86, "lower_mark_eV": -8.4, "upper_mark_eV": -5.7}, "Ge 4p": {"electrons_per_atom": 1.0, "centre_eV": -4.69, "lower_mark_eV": -6.3, "upper_mark_eV": -2.9}, "O 2p": {"electrons_per_atom": 5.1, "centre_eV": -2.93, "lower_mark_eV": -5.9, "upper_mark_eV": -0.8}}, "shares_within_0.3_eV_of_the_valence_band_top_percent": {"O 2p": 97, "Al 3p": 1, "the rest": 2}, "shares_within_0.3_eV_of_the_conduction_band_bottom_percent": {"Ge 4s": 26, "O 2p": 12, "Al 3p": 5, "the rest": 57}, "shares_of_the_highest_filled_state_percent": {"O 2p": 98, "Al 3p": 1, "the rest": 1}, "shares_of_the_lowest_empty_state_percent": {"Ge 4s": 26, "O 2p": 9, "Al 3p": 2, "the rest": 63}}, "structure": {"cell": {"a": 11.731, "b": 2.911, "c": 9.144, "beta": 124.61}, "sites": [["Al", "4i", 0.2396, 0, 0.6357], ["Al", "4i", 0.4622, 0, 0.2856], ["Ge", "2a", 0, 0, 0], ["O", "4i", 0.1072, 0, 0.69], ["O", "4i", 0.1651, 0, 0.2205], ["O", "4i", 0.3557, 0, 0.5403], ["O", "4i", 0.4386, 0, 0.0773]], "relaxed_in": "r²SCAN", "starting_structure": "a calculated one, made by putting other elements into a structure from the Materials Project or the Crystallography Open Database and relaxing it with the learned potential PET-OMat"}, "ground_state": {"method": "r²SCAN", "program": "our DFT code", "energy_above_hull_meV_per_atom": 16, "magnetic_order": "none"}, "notes_on_the_results": {"notes": ["The rest of the states lies in shells that aren't named, such as most elements' outer s, or in no orbital, as between the atoms. At the conduction-band bottom it is so large that the named shells are a poor description."]}, "run_times": {"this_property": ["Our DFT code, r²SCAN single point with density of states (13 atoms, 9×9×9 k-mesh, 20×20×20 k-mesh for the density of states): 64 s on 16 vCPUs (AMD EPYC)."]}}